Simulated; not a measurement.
{"formula": "Ni(NO3)2·6H2O", "space_group": "P-1", "property": "orbital make-up of the electronic states", "method": {"name": "r²SCAN+U+rVV10 (U = 2.4 eV on Ni), with Löwdin's projections of the states", "program": "our DFT code", "known_error": "In our tests on eleven compounds of Cr to Ni, VASP's U, which acts on other orbitals than our DFT code's, gave the d states 1 to 9 points more of the valence edge, in one made the lowest empty state another band's, and moved the d states' centre up by up to 0.4 eV and the anion's p down by up to 0.6 in the five where those were compared, while another choice of orbitals often changes a share by 10 to 60% of itself."}, "notes": ["Our DFT code projects the states on free atoms' orbitals, made orthogonal by Löwdin's method, and our own script averages over energy, so counts and shares are approximate.", "A shell's centre is the mean energy of the middle 80% of its filled states, over all its element's atoms, and its marks are the means around their 10% and 90% points. Its count includes its share of the bonds, so a formally empty shell has one too.", "What a shell has below the lowest energy that is counted, as in the 2s bands of N, O and F, is left out, so its count can be short.", "Energies are from the valence-band top, and states are counted down to −12 eV. A shell may have gaps between its marks, so its centre is a mean and needn't be a level. Weight in a distant band can pull a mark far out, and the centre too.", "The U lowers the filled states of the shell that it acts on and raises the empty ones, so these figures depend on its size.", "The shares of the highest filled and the lowest empty state are means over any states that are degenerate with them. Those within 0.3 eV can differ, since a flatter band nearby can outweigh that state.", "The rest of the states lies in shells that aren't named, such as most elements' outer s, or in no orbital, as between the atoms. Most metals' empty p shells aren't projected on, so their neighbours' counts and shares take in part of that weight.", "The remaining notes are on the crystal's structure and ground state.", "In our tests on oxides of divalent Mn or Ni, the gap in r²SCAN with a U was mostly too narrow, by up to 1.8 eV.", "r²SCAN+U+rVV10 can choose the wrong magnetic order, or give one to a crystal that really has none."], "caution": "The crystal's structure or ground state is in some doubt; see the notes after the results.", "values": {"filled_shells": {"N 2p": {"electrons_per_atom": 1.8, "centre_eV": -7.8, "lower_mark_eV": -8.5, "upper_mark_eV": -6.9}, "H 1s": {"electrons_per_atom": 0.4, "centre_eV": -7.26, "lower_mark_eV": -8.9, "upper_mark_eV": -4.3}, "Ni 3d": {"electrons_per_atom": 8.2, "centre_eV": -1.95, "lower_mark_eV": -5.0, "upper_mark_eV": -0.6}, "O 2p": {"electrons_per_atom": 4.8, "centre_eV": -3.77, "lower_mark_eV": -8.0, "upper_mark_eV": -0.8}}, "shares_within_0.3_eV_of_the_valence_band_top_percent": {"O 2p": 94, "Ni 3d": 5, "the rest": 1}, "shares_within_0.3_eV_of_the_conduction_band_bottom_percent": {"O 2p": 55, "N 2p": 38, "H 1s": 3, "the rest": 4}, "shares_of_the_highest_filled_state_percent": {"O 2p": 95, "Ni 3d": 4, "the rest": 1}, "shares_of_the_lowest_empty_state_percent": {"O 2p": 54, "N 2p": 38, "H 1s": 4, "the rest": 5}}, "structure": {"cell": {"a": 5.652, "b": 7.597, "c": 11.163, "alpha": 107.13, "beta": 97.64, "gamma": 100.55}, "sites": [["N", "2i", 0.0634, 0.2617, 0.3882], ["N", "2i", 0.2859, 0.0543, 0.1277], ["H", "2i", 0.1126, 0.1517, 0.887], ["H", "2i", 0.1039, 0.8774, 0.3328], ["H", "2i", 0.0857, 0.719, 0.3957], ["H", "2i", 0.2431, 0.4007, 0.1328], ["H", "2i", 0.2731, 0.566, 0.9857], ["H", "2i", 0.1875, 0.5996, 0.1921], ["H", "2i", 0.325, 0.013, 0.621], ["H", "2i", 0.3406, 0.691, 0.8997], ["H", "2i", 0.299, 0.601, 0.6343], ["H", "2i", 0.3586, 0.0824, 0.8707], ["H", "2i", 0.3603, 0.1523, 0.5445], ["H", "2i", 0.4461, 0.4528, 0.3623], ["Ni", "2i", 0.338, 0.3546, 0.7667], ["O", "2i", 0.0358, 0.743, 0.3164], ["O", "2i", 0.1504, 0.7783, 0.5892], ["O", "2i", 0.1329, 0.413, 0.3686], ["O", "2i", 0.1452, 0.1611, 0.1223], ["O", "2i", 0.2043, 0.888, 0.1233], ["O", "2i", 0.2012, 0.1496, 0.3868], ["O", "2i", 0.2478, 0.5675, 0.8975], ["O", "2i", 0.2843, 0.1919, 0.8797], ["O", "2i", 0.2981, 0.5364, 0.1441], ["O", "2i", 0.3812, 0.5003, 0.6394], ["O", "2i", 0.4197, 0.1376, 0.6262], ["O", "2i", 0.4851, 0.8881, 0.8616]], "relaxed_in": "r²SCAN+U+rVV10 (U = 2.4 eV on Ni)", "starting_structure": "a measured one from the Crystallography Open Database"}, "ground_state": {"method": "r²SCAN+U+rVV10", "program": "our DFT code", "energy_above_hull_meV_per_atom": 0, "magnetic_order": "antiferromagnetic", "kind_of_order_is_decided_in_this_method": false}, "notes_on_the_results": {"notes": ["The remaining notes are on the crystal's structure and ground state.", "Its volume ends 8% smaller than in the measured structure from which it began. The calculation leaves out thermal and zero-point expansion.", "The magnetic order is undecided, since the lowest states are too close to rank with confidence."]}, "run_times": {"this_property": ["Our DFT code, r²SCAN+U+rVV10 single point with density of states (54 atoms, 60 k-points, 480-point k-mesh for the density of states, spin-polarised): 13 min on 16 vCPUs (Intel Xeon)."]}}